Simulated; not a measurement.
{"formula": "SiC", "space_group": "P6_3mc", "property": "a dopant's or impurity's charge states, levels and formation energy", "of": {"defect": "Ti on Si's site", "site": ["Si", "2a", 0, 0, 0]}, "series": ["Guests on Si's site in SiC (P6_3mc)", "Ti on Si's site in different crystals"], "results": {"r²SCAN": {"method": {"name": "r²SCAN supercell at one k-point, searched from several starting structures in PBEsol, corrected for its size, and set against HSE06's band edges, with the energies of the states that are stable or nearly so from a larger supercell of 184 atoms", "program": "VASP 6.6.1 for the supercells and the alignment of the band edges, and our DFT code for the host's permittivities, gap in HSE06 and competing phases, with our own scripts for the search, the relaxations and the size correction", "known_error": "As it's run here, against 45 measured levels of 3d metals on a site (19 in Si or Ge), this method was 0.21 eV off on average, or 17% of the gap (101% at worst), and mostly too high, where guessing mid-gap is 24% off. Any that it didn't find in the gap (8) count as at its edge. That missed our pass mark, since it often mistook the change from one guest to another. As it's run here, 30 levels of 3d metals were 0.19 eV from measured ones on average, or 22% of their mean depth, and mostly too high. Any that it didn't find in the gap (1) count as at its edge. The tests of the method as it's run here weren't blind: the calculation, and our rules for which values count, were refined after results on those cases had been seen, though nothing was fitted to them. With earlier builds and no larger supercell, a blind test passed our mark on 28 levels of Ti to Cu, nearly all in tetrahedral semiconductors, whose depths were 0.18 eV from measured ones on average (21% of the mean depth), though both in gaps of over 3.5 eV were 0.8 eV too high. Formation energies were checked only for 8 interstitial 3d metals in Si, and were 0.43 eV (16%) from measured ones on average, and mostly too low.", "formation_energies": "They are VASP's, all lowered by 0.06 eV, which is our DFT code's difference from it on single points at a charge of 0, each with its own elements. That is because VASP's PAW files here are lighter."}, "values": {"host_band_gap_in_HSE06_eV": 3.14, "stable_charges": [0], "transition_levels": [], "formation_energy_with_fermi_level_at_valence_band_top_eV": {"0": 2.29, "-1": 5.53, "-2": 9.32}, "formation_energy_with_fermi_level_in_mid_gap_eV": 2.29, "growth_for_these_energies": {"favours_the_defect": "most", "chemical_potentials_from_elements_at_0_K_eV": {"Ti": -1.97, "Si": -0.59}, "in_equilibrium_with": ["solid TiC from the Materials Project"]}}, "bader_charges": {"method": "Bader's partition of r²SCAN's density in our DFT code, on VASP's structures and spins, in units of e. They are usually much smaller than formal charges.", "by_the_cell's_charge": {"0": {"guest": 1.83, "atom_that_it_replaces": 2.9, "nearest_neighbours": [{"element": "C", "count": 4, "mean_charge": -2.65, "in_the_perfect_crystal": -2.89}]}}}, "second_code": {"method": "Our DFT code repeated the stable states in r²SCAN as single points on VASP's structures and spins, with its own PAW files and its own energies of the elements. It then searched each for a lower electronic state, with the spin free and the atoms held. The structures, the band edges, any change in a larger supercell and any hydrogen-like estimate are taken from the first calculation, so those aren't checked.", "formation_energy_from_the_elements_in_mid_gap": {"VASP_eV": 0.96, "dft_eV": 0.91, "difference_as_percent": -5.8}, "search_by_charge": {"0": "It found no state more than 0.05 eV lower."}}}, "HSE06": {"method": {"name": "HSE06 supercell at one k-point, with the atoms relaxed from where r²SCAN left them after a search in PBEsol, and corrected for its size, with r²SCAN's changes of energy in a larger supercell of 184 atoms", "program": "Our DFT code, after the semilocal runs in VASP 6.6.1, with our own scripts for the search, the relaxations and the size correction", "known_error": "As it's run here, against 45 measured levels of 3d metals on a site (19 in Si or Ge), this method was 0.18 eV off on average, or 16% of the gap (101% at worst), where guessing mid-gap is 24% off. Any that it didn't find in the gap (7) count as at its edge. That missed our pass mark, since it often mistook the change from one guest to another. As it's run here, 30 levels of 3d metals were 0.18 eV from measured ones on average, or 21% of their mean depth. Any that it didn't find in the gap (5) count as at its edge. The tests of the method as it's run here weren't blind: the calculation, and our rules for which values count, were refined after results on those cases had been seen, though nothing was fitted to them."}, "values": {"host_band_gap_eV": 3.14, "stable_charges": [0, -1], "transition_levels": [{"charges": "0/-1", "above_valence_band_eV": 2.95, "below_conduction_band_eV": 0.19}], "capture_of_a_carrier": {"charge_before": -1, "captures": "hole", "zero_phonon_line_eV": 2.95, "relaxation_energy_eV": 0.42, "mean_phonon_energy_meV": 91, "huang_rhys_factor": 4.6, "classical_barrier_to_nonradiative_capture_eV": 3.78, "emission_peak_if_radiative_eV": 2.53, "emission_width_at_300_K_eV": 0.48}}}, "DD-RSH-CAM": {"method": {"name": "DD-RSH-CAM supercell at one k-point, with the atoms relaxed from where r²SCAN left them after a search in PBEsol, and corrected for its size, with r²SCAN's changes of energy in a larger supercell of 184 atoms", "program": "Our DFT code, after the semilocal runs in VASP 6.6.1, with our own scripts for the search, the relaxations and the size correction", "known_error": "As it's run here, against 42 measured levels of 3d metals on a site (19 in Si or Ge), this method was 0.23 eV off on average, or 19% of the gap (89% at worst), where guessing mid-gap is 24% off. Any that it didn't find in the gap (7) count as at its edge. That missed our pass mark, since it often mistook the change from one guest to another. It gave no value for 3 more. As it's run here, 27 levels of 3d metals were 0.44 eV from measured ones on average, or 51% of their mean depth. We count that as a miss. Any that it didn't find in the gap (7) count as at its edge. It gave no value for 3 more, which may be the harder ones. The tests of the method as it's run here weren't blind: the calculation, and our rules for which values count, were refined after results on those cases had been seen, though nothing was fitted to them."}, "values": {"host_band_gap_eV": 3.34, "stable_charges": [0, -1], "transition_levels": [{"charges": "0/-1", "above_valence_band_eV": 3.02, "below_conduction_band_eV": 0.31}]}}}, "formation_energy_from_the_elements_in_mid_gap": {"about": "The guest comes from its element at 0 K, and any atom that it replaces returns to its own, so no compound limits their chemical potentials. The Fermi level is in the middle of HSE06's gap, and each method has its own lowest charge there. The elements have r²SCAN's structures and magnetic orders in each method, but for weak moments and moves worth under 0.05 eV, and any change that r²SCAN found in a larger supercell is added in each. Unless it's noted otherwise, the r²SCAN and rev-vdW-DF2 values are VASP's, shifted by our DFT code's difference from it on single points in r²SCAN. The HSE06 value comes from the same code and supercells as its levels, with no dispersion forces. The rev-vdW-DF2 value comes from single points in VASP on r²SCAN's structures and spins, at each charge within 0.5 eV of the lowest in r²SCAN. HSE06's and rev-vdW-DF2's formation energies haven't been checked against measurements. HSE06's value rests on elemental Ti, and a hybrid is poorly suited to a metal with partly filled d bands.", "r²SCAN": {"program": "VASP, shifted towards our DFT code", "charge": 0, "energy_eV": 0.91}, "HSE06": {"program": "our DFT code", "charge": 0, "energy_eV": 0.93, "by_charge_with_fermi_level_at_valence_band_top_eV": {"0": 0.93, "−1": 3.88}}, "rev-vdW-DF2": {"program": "VASP, shifted towards our DFT code", "charge": 0, "energy_eV": 1.14}, "agreement": {"on_the_sign": "they agree", "spread_eV": 0.23, "spread_as_percent_of_the_mean_size": 23}}, "explaining_quantities": {"about": "These are for the first supercell, and the charges that came out stable, except those whose energy is only an estimate. Each functional relaxes from the last one's structure, and stops once it's predicted to gain under 8 meV more (16 in r²SCAN, after its first step), so distances may be a few hundredths of an Å off its own minimum, or still the last one's. One k-point can split bonds that should be equal, by as much as 6% for a soft centre in a narrow gap, and so a splitting of that size doesn't show a real distortion. A guest's move off its site may be false too. Orbitals are Kohn–Sham ones at the supercell's one k-point, which misses the band edges, and count from that functional's own valence-band top with no correction for the cell's charge, so they aren't transition levels. The nearest atoms needn't all be bonded.", "host_band_edges_on_r²SCAN's_structure_with_the_mean_potentials_aligned": {"r²SCAN": {"valence_band_top_eV": 0.0, "conduction_band_bottom_eV": 2.61}, "HSE06": {"valence_band_top_eV": -0.48, "conduction_band_bottom_eV": 2.66}}, "host_static_permittivity_in_r²SCAN_principal_values": [9.8, 9.8, 10.4], "r²SCAN": {"moments_and_shares": "within VASP's atomic spheres", "nearest_atoms_of_the_replaced_atom_Å": {"C": [1.88, 1.88, 1.88, 1.89]}, "by_charge": {"0": {"no_atom_moved_in_this_functional": true, "nearest_atoms_Å": {"C": [1.99, 1.99, 2.0, 2.02]}, "guest_off_its_site_Å": 0.05, "largest_move_of_a_host_atom_Å": 0.13, "the_cell's_moment_μB": 0, "highest_filled_orbital": {"eV": -0.19, "percent_on_the_guest": 3}, "lowest_empty_orbital": {"eV": 2.7, "percent_on_the_guest": 81}}}}, "HSE06": {"moments_and_shares": "Hirshfeld's and Voronoi's, in our DFT code", "nearest_atoms_of_the_replaced_atom_Å": {"C": [1.88, 1.88, 1.88, 1.89]}, "by_charge": {"0": {"no_atom_moved_in_this_functional": true, "nearest_atoms_Å": {"C": [1.99, 1.99, 2.0, 2.02]}, "guest_off_its_site_Å": 0.05, "largest_move_of_a_host_atom_Å": 0.13, "the_cell's_moment_μB": 0, "highest_filled_orbital": {"eV": -0.21, "percent_on_the_guest": 1}, "lowest_empty_orbital": {"eV": 3.37, "percent_on_the_guest": 19}}, "-1": {"nearest_atoms_Å": {"C": [2.02, 2.05, 2.06, 2.12]}, "guest_off_its_site_Å": 0.12, "largest_move_of_a_host_atom_Å": 0.21, "the_cell's_moment_μB": 1, "moment_on_the_guest_μB": 0.77, "highest_filled_orbital": {"eV": 2.04, "percent_on_the_guest": 68}, "lowest_empty_orbital": {"eV": 3.56, "percent_on_the_guest": 4}}}}, "DD-RSH-CAM": {"moments_and_shares": "Hirshfeld's and Voronoi's, in our DFT code", "nearest_atoms_of_the_replaced_atom_Å": {"C": [1.88, 1.88, 1.88, 1.89]}, "by_charge": {"0": {"nearest_atoms_Å": {"C": [1.99, 1.99, 1.99, 2.01]}, "guest_off_its_site_Å": 0.05, "largest_move_of_a_host_atom_Å": 0.12, "the_cell's_moment_μB": 0, "highest_filled_orbital": {"eV": -0.21, "percent_on_the_guest": 1}, "lowest_empty_orbital": {"eV": 3.64, "percent_on_the_guest": 16}}, "-1": {"nearest_atoms_Å": {"C": [2.05, 2.05, 2.07, 2.1]}, "guest_off_its_site_Å": 0.08, "largest_move_of_a_host_atom_Å": 0.2, "the_cell's_moment_μB": 1, "moment_on_the_guest_μB": 0.81, "highest_filled_orbital": {"eV": 1.58, "percent_on_the_guest": 70}, "lowest_empty_orbital": {"eV": 3.77, "percent_on_the_guest": 1}}}}}, "structure": {"host": {"relaxed_in": "r²SCAN", "relaxed_by": "our DFT code", "cell": {"a": 3.078, "c": 10.077}, "sites": [["Si", "2a", 0, 0, 0], ["Si", "2b", "1/3", "2/3", 0.2501], ["C", "2a", 0, 0, 0.1874], ["C", "2b", "1/3", "2/3", 0.4381]], "starting_structure": "a calculated one from the Alexandria database"}, "defect_in_r²SCAN": {"supercell_vectors_Å": [[0.0, 0.0, 10.077], [9.233, 5.331, 0.0], [0.0, 10.662, 0.0]], "the_16_nearest_atoms_from_the_guest_by_charge_Å": {"0": [["C", -1.64, 0.95, -0.61], ["C", 0.01, -1.9, -0.61], ["C", 1.65, 0.95, -0.61], ["C", 0.0, 0.0, 2.02], ["Si", -1.56, 0.9, -2.48], ["Si", 0.0, -1.8, -2.48], ["Si", 1.56, 0.9, -2.48], ["C", 0.0, 0.0, -3.08], ["Si", -3.1, 0.0, 0.05], ["Si", -1.55, -2.68, 0.05], ["Si", 1.55, 2.69, 0.05], ["Si", -1.55, 2.69, 0.05], ["Si", 1.56, -2.69, 0.05], ["Si", 3.1, 0.0, 0.05], ["Si", -1.54, -0.89, 2.58], ["Si", 0.0, 1.79, 2.58]]}}}, "notes": {"on all the methods": ["Charges from +2 to −2 were calculated, in a supercell of 96 atoms whose images lie 10.1 Å apart. There, at one mean-value k-point, away from Γ, VASP relaxed 44 defect structures with PBEsol, and then, with r²SCAN, the best at each charge that the defect held. A relaxation stops, often at its first step in the second functional, once it is predicted to gain under 4 meV more in the first or 8 meV in the second (16 after its first step), and that gain is counted. One that runs out of steps may have up to 50 meV left. The size correction (after Kumagai and Oba) uses a static permittivity of 9.8 to 10.4 by axis. Of the structures in PBEsol, 8 began from random distortions on the reported site, at charges of 0 and −1. Where PBEsol left other forms near the best there, the lowest few were relaxed in r²SCAN too. That stage found no clearly lower state that is counted. Each of two sites of Si had its own search through the charges. The numbers here are for the site Si1, on which the defect costs least in r²SCAN, to within 0.1 eV, in mid-gap.", "The levels on the other site are only for information, and are from r²SCAN's energies in the first supercell, counted from HSE06's valence-band top. On Si2 it costs 0.11 eV more in mid-gap, and has no level in the gap.", "An electron that might trap itself beside it wasn't sought.", "Only the nearest neighbours are listed, so longer bonds may be left out.", "An element's sites are numbered in the order in which the structure lists them.", "Every value leaves out spin–orbit coupling, which in r²SCAN hardly changes the host's gap.", "The host was relaxed with its symmetry kept. On a coarser k-mesh that both codes took, VASP's gap with the supercell's PAW files differs from our DFT code's in HSE06 by +0.004 eV (+0.1%), and in DD-RSH-CAM by +0.027 eV (+0.8%).", "DD-RSH-CAM's share of exact exchange comes from the electronic permittivity in r²SCAN, and wasn't made self-consistent. Fitted to the screening in the random-phase approximation on r²SCAN's bands, its inverse range is 1.45 Å⁻¹.", "The search can still miss a lower structure. In 91 settled defects of a random sample, twelve further random starting structures at each charge that they held lowered the least energy at some Fermi level by over 0.1 eV in 11, in r²SCAN's first supercell. The median of those falls was 0.4 eV (17% of the gap), and the largest 1.9 eV. Counting unstable charges too, 27 of 424 states fell by over 0.1 eV. This record's values include no such further random structures.", "To scale any error here, 0.1 eV is 3.2% of this crystal's gap in HSE06. The tests and other runs of ours that the methods' notes cite mostly used earlier builds of the programs."], "on r²SCAN": ["Aligned by the mean electrostatic potential, HSE06's valence-band top lies 0.48 eV below r²SCAN's, and its conduction-band bottom 0.05 eV above r²SCAN's, whose gap is 2.61 eV with the supercell's settings. Unless it is said below, a deep level stays put while those edges move, so its depth changes by that edge's shift.", "With r²SCAN, VASP also relaxed the states that are stable or nearly so in a larger supercell, of 184 atoms whose images lie 13.0 Å apart, and corrected them likewise. That changed their energies by −0.03 eV at 0 and −0.08 eV at −1. The results include those changes, while the structures are the first cell's. Any other charge takes the change of the nearest one that was repeated. Counting from the valence-band top, the first cell alone gave no level in the gap.", "The defect is neutral at every Fermi level, with no level in the gap. No negative state was found to be stable in the gap (though the crossing (0/−1) lies only 0.10 eV inside the conduction band).", "At a charge of 0, it has 4 C at 2.00 Å, where Si had 4 C at 1.88 Å.", "Where Ti has a partly filled d or f shell, its levels are less sure, since r²SCAN misplaces such a shell.", "HSE06 often makes so wide a gap too narrow, by a few tenths of an eV or, in the widest, by over 2 eV, so levels may lie further from one edge or both than is given, and one just inside the true gap may be missed. The edges' error also passes into the formation energies of charged states, and of those with a shallow or localised carrier.", "The chemical potentials rest on energies at 0 K in r²SCAN, by our DFT code, of the elements, the host and any competing phases, each relaxed within its symmetry and searched for lower magnetic states in small cells. Those phases were picked from lists of known and predicted crystals by earlier calculations and learned potentials' estimates, so one may have been missed. Unmeasured cells that seem to be only the host with a little of the guest weren't counted.", "The formation energy depends only on the difference between the two chemical potentials, and other pairs may give the same."], "on HSE06": ["Our DFT code then relaxed the perfect cell and three of the defect's structures in HSE06, on the same lattice. The perfect cell's atoms hardly moved. The valence-band top and the gap of 3.14 eV are HSE06's by our DFT code for the crystal's own cell, whose atoms were relaxed likewise, but on a k-mesh and with its symmetry kept. That hardly changed the gap.", "At each structure's end our DFT code searched for a lower electronic state, with the net spin free. The atoms were held in that search, so it can miss a state that is lower only once they have moved. For the states that count it found none more than 0.03 eV lower.", "With r²SCAN, VASP also relaxed the states that are stable or nearly so in a larger supercell, of 184 atoms whose images lie 13.0 Å apart, and corrected them likewise. That changed their energies by −0.03 eV at 0 and −0.08 eV at −1. HSE06 wasn't run in that cell, and its energies at those charges are given the same changes. Any other charge takes the change of the nearest one that was repeated.", "As the Fermi level rises through the gap, the defect's charge goes from 0 to −1. (0/−1) lies 2.95 eV above the valence-band top and 0.19 eV below the conduction-band bottom. No positive state was found to be stable in the gap.", "Counting from the valence-band top, the study from r²SCAN's energies, in the same gap, has no level in the gap.", "At a charge of 0, it has 4 C at 2.00 Å, where Si had 4 C at 1.88 Å. At a charge of −1, with one unpaired electron and 78% of the atoms' spin on one Ti, it has 4 C at 2.02 to 2.12 Å, where Si had 4 C at 1.88 Å.", "The defect's own relaxation in HSE06 gained 0.00 eV at 0, 0.08 eV at −1 and 0.03 eV at −2.", "At a charge of −1 the defect can capture a hole from the valence-band top, which frees 2.95 eV. The atoms then move, by 0.8 amu^½ Å in mass-weighted distance, and give 0.42 eV to phonons, so the emission peaks at 2.53 eV. Of that relaxation, 0.10 eV is the correction for the cell's size, mostly for the ions' polarisation beyond it. The motion and its forces are only those within the cell. By the forces that set off that motion, the phonons' mean energy is 91 meV, and so the Huang–Rhys factor is 4.6. That makes the band 0.46 eV wide at half its height in the cold, and 0.48 eV at 300 K. The two states' parabolas cross 3.8 eV up, which is the classical barrier to capture without light. Any error in HSE06's gap passes into these energies. Stiff modes rule the phonons' mean energy, so the Huang–Rhys factor is a lower bound. This isn't the light of a transition within Ti's own d or f shells, which wasn't calculated. This hybrid's light, as it's calculated here, wasn't checked against measurement.", "Where Ti has a partly filled d or f shell, its levels are less sure, since its starting structures and spins come from semilocal functionals, and a hybrid too can misplace such a shell.", "HSE06 often makes so wide a gap too narrow, by a few tenths of an eV or, in the widest, by over 2 eV, so levels may lie further from one edge or both than is given, and one just inside the true gap may be missed."], "on DD-RSH-CAM": ["Our DFT code then relaxed the perfect cell and three of the defect's structures in DD-RSH-CAM, on the same lattice. The perfect cell's atoms hardly moved. The valence-band top and the gap of 3.34 eV are DD-RSH-CAM's by our DFT code for the crystal's own cell, whose atoms were relaxed likewise, but on a k-mesh and with its symmetry kept. That hardly changed the gap. DD-RSH-CAM's share of exact exchange falls from 100% at short range to 15% at long range, which is the inverse of the crystal's electronic permittivity, and is half way between at 0.3 Å.", "At each structure's end our DFT code searched for a lower electronic state, with the net spin free. The atoms were held in that search, so it can miss a state that is lower only once they have moved. For the states that count it found none more than 0.03 eV lower.", "With r²SCAN, VASP also relaxed the states that are stable or nearly so in a larger supercell, of 184 atoms whose images lie 13.0 Å apart, and corrected them likewise. That changed their energies by −0.03 eV at 0 and −0.08 eV at −1. DD-RSH-CAM wasn't run in that cell, and its energies at those charges are given the same changes. Any other charge takes the change of the nearest one that was repeated.", "No positive state was found to be stable in the gap.", "Counting from the valence-band top, the study from r²SCAN's energies, in HSE06's gap of 3.1 eV, has no level in the gap.", "At a charge of 0, it has 4 C at 1.99 Å, where Si had 4 C at 1.88 Å. At a charge of −1, with one unpaired electron and 82% of the atoms' spin on one Ti, it has 4 C at 2.05 to 2.10 Å, where Si had 4 C at 1.88 Å.", "The defect's own relaxation in DD-RSH-CAM gained 0.00 eV at 0, 0.07 eV at −1 and 0.03 eV at −2.", "Of that relaxation, 0.10 eV is the correction for the cell's size, mostly for the ions' polarisation beyond it. The motion and its forces are only those within the cell. By the forces that set off that motion, the phonons' mean energy is 93 meV, and so the Huang–Rhys factor is 4.9. That makes the band 0.48 eV wide at half its height in the cold, and 0.50 eV at 300 K. The two states' parabolas cross 3.6 eV up, which is the classical barrier to capture without light. Any error in DD-RSH-CAM's gap passes into these energies. Stiff modes rule the phonons' mean energy, so the Huang–Rhys factor is a lower bound. This isn't the light of a transition within Ti's own d or f shells, which wasn't calculated. This hybrid's light, as it's calculated here, wasn't checked against measurement.", "Where Ti has a partly filled d or f shell, its levels are less sure, since its starting structures and spins come from semilocal functionals, and a hybrid too can misplace such a shell."]}, "run_times": ["HSE06 single point, with a search for lower states, in our DFT code (96 atoms): 147 s on 8 vCPUs (AMD EPYC).", "HSE06 relaxation, with a search for lower states, in our DFT code (96 atoms): 65 s on 8 vCPUs (AMD EPYC).", "HSE06 band edges of the host in our DFT code, 2 runs (8 atoms): 6 to 9 s each on 16 vCPUs (AMD EPYC).", "HSE06 relaxation of the host's own cell in our DFT code (8 atoms): 11 s on 8 vCPUs (AMD EPYC).", "HSE06 relaxation, with a search for lower states, in our DFT code, 3 runs (96 atoms): 18 to 29 s each on one H200.", "DD-RSH-CAM single point, with a search for lower states, in our DFT code (96 atoms): 237 s on 8 vCPUs (AMD EPYC).", "DD-RSH-CAM relaxation, with a search for lower states, in our DFT code (96 atoms): 75 s on 8 vCPUs (AMD EPYC).", "DD-RSH-CAM band edges of the host in our DFT code, 2 runs (8 atoms): 7 to 9 s each on 16 vCPUs (AMD EPYC).", "DD-RSH-CAM relaxation of the host's own cell in our DFT code (8 atoms): 19 s on 8 vCPUs (AMD EPYC).", "DD-RSH-CAM relaxation, with a search for lower states, in our DFT code, 3 runs (96 atoms): 22 to 79 s each on one H200.", "HSE06 single point, with a search for lower states, in our DFT code (96 atoms): 11 s on one H200.", "DD-RSH-CAM single point, with a search for lower states, in our DFT code (96 atoms): 12 s on one H200.", "HSE06 single point of a reference in our DFT code, 2 runs (2 atoms): 7 to 27 s each on 8 vCPUs (AMD EPYC).", "r²SCAN single point, with a search for lower states, in our DFT code, 2 runs (96 atoms): 39 to 68 s each on 8 vCPUs (AMD EPYC, Intel Xeon).", "r²SCAN single point of a reference in our DFT code, 2 runs (2 atoms): 2 to 8 s each on 8 vCPUs (AMD EPYC)."]}